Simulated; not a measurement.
{"reaction": "Sb(SiMe3)3 + H2O → Sb(SiMe3)2(OH) + SiHMe3", "what": "Exchange of SiMe3 in tris(trimethylsilyl)antimony with H2O, in the gas", "ligands": {"SiMe3": "trimethylsilyl", "OH": "hydroxo"}, "about": "Each species is calculated as one uncharged molecule in vacuum, in its lowest form found, whatever its form in a real solid, liquid or vapour. Molecules are chosen to fill series, and some have never been made.", "series": ["Exchange of X in SbX3 with H2O, in the gas", "Exchange of SiMe3 in Sb(SiMe3)3 with a co-reactant, in the gas"], "method": {"program": "The DFT code, in Gaussian basis sets, with all electrons and scalar relativity (X2C).", "structures": "Shapes, conformers and spins were searched with the learned potential OrbMol-v2. The lowest few of each spin were then relaxed in PBE0-D3(BJ), which also gave the harmonic vibrations. That used x2c-TZVPPall on C and H, and the energies' basis on other atoms.", "energies": "Single points on those structures, each with a search for lower electronic states, in x2c-TZVPPall (quadruple zeta from K on) with added diffuse functions, and with no counterpoise correction. Open shells are unrestricted, and so is a singlet where that lowers it. Each species has the spin that is lowest in ωB97M-V, which is the main method. ωB97M(2) is a double hybrid.", "CCSD(T)": "On restricted Hartree–Fock orbitals, in x2c-TZVPPall, plus MP2's change on going to x2c-QZVPPall with added diffuse functions. Hf to Hg instead have cc-pwCVTZ-PP and cc-pwCVQZ-PP, with core potentials. The valence is correlated, with any shells just under it, and the rest is frozen. It isn't extrapolated to a complete basis.", "thermal_terms": "An ideal gas at 1 bar, of rigid rotors with PBE0-D3(BJ)'s unscaled harmonic vibrations. The entropy of modes under about 100 cm⁻¹ is damped by Grimme's formula. Only one conformer counts, so entropies and free energies of floppy molecules are rough. All the methods share these terms, and the spin–orbit shift.", "charges_and_bond_orders": "Intrinsic charges and spin populations come from the DFT code's own form of intrinsic atomic orbitals, and bond orders are Wiberg–Mayer indices in similar orbitals.", "spin_orbit_coupling": "Its shift is that of self-consistent two-component PBE0, in a triple-zeta basis with spin–orbit core potentials on heavy atoms. A light degenerate radical has its first-order lowering instead, and a free F, Cl or Br atom has its hydride's shift plus that lowering (an atom's from the DFT code's built-in PBE atom)."}, "check_against_measurements": "This reaction counts as unchecked, as the check had too few cases like it. On 30 measured exchange enthalpies (nearly all the mean, per ligand, of replacing all of a centre's halides, methyls or hydrides with HF or water), ωB97M-V is off by a mean of 5 kJ/mol (11%), and passes the marks that were set beforehand.", "check_of_the_search": "Of 139 random reactions that were searched again, with 2.5 times the effort and other random starts, 0 of 263 species and 2 of 32 saddles came out over 4 kJ/mol lower. The largest fall in a barrier was 41 kJ/mol (13%). The reaction enthalpies moved by a mean of 0.1 kJ/mol (0.04%). That leaves out 1 whose repeat hadn't ended.", "products_less_reactants": {"enthalpy_at_298_K_kJ_per_mol": {"ωB97M-V": 60.1, "PBE0-D3(BJ)": 73.8, "r²SCAN-D4": 54.9, "ωB97M(2)": 61.2, "CCSD(T)": 66.5}, "agreement": "The 5 values agree on its sign. They span 19 kJ/mol, or 31% of ωB97M-V's.", "its_parts_kJ_per_mol": {"ωB97M-V electronic energy": 68.6, "spin–orbit shift": -0.1, "PBE0-D3(BJ) zero-point energy": -4.9, "heating to 298 K": -3.7}, "PBE0-D3(BJ)_entropy_at_298_K_J_per_mol_K": 49, "ωB97M-V_Gibbs_energy_at_1_bar_kJ_per_mol": {"298 K": 45, "500 K": 35, "700 K": 24}, "D3(BJ)_dispersion's_part_of_PBE0's_value_kJ_per_mol": 25.0}, "barrier": {"path": "One step, in the reactant's spin, in which one molecule of the co-reactant binds to the centre, and passes a hydrogen to the leaving ligand's donor atom. No other mechanism was searched, and one may be faster. Any complex of the two reactants isn't calculated here. Where a Lewis acid meets a base such as NH3 or H2O, the barrier from their complex can be higher by 100 kJ/mol or more.", "search": "It's the lowest found in 32 tries with the learned potential OrbMol-v2, refined in PBE0-D3(BJ). It was followed downhill to both sides in PBE0-D3(BJ) too.", "check_against_measurements": "This kind of step is unchecked, as the check had no such case. A check on 9 measured activation energies (of β-hydride elimination from alkyls of B, Al and Ga, and of the decay of SiH4, Si2H6 and GeH4) missed its marks, as only 5 gave a saddle in PBE0. With ωB97M-V added for such saddles, 9 of the same cases give one, and ωB97M-V is off by a mean of 10 kJ/mol (6.3%), and most on Si2H6, whose saddle lies under its products. Its changes between like molecules are 83% off, and too few are clear for a verdict.", "from_the_separate_reactants_to_the_saddle_without_tunnelling": {"enthalpy_at_298_K_kJ_per_mol": {"ωB97M-V": 230.8, "PBE0-D3(BJ)": 217.7, "r²SCAN-D4": 202.2, "ωB97M(2)": 235.4, "CCSD(T)": 235.1}, "agreement": "The 5 values agree on its sign. They span 33 kJ/mol, or 14% of ωB97M-V's.", "its_parts_kJ_per_mol": {"ωB97M-V electronic energy": 245.0, "spin–orbit shift": -0.5, "PBE0-D3(BJ) zero-point energy": -10.4, "heating to 298 K": -3.3}, "PBE0-D3(BJ)_entropy_at_298_K_J_per_mol_K": -133, "ωB97M-V_Gibbs_energy_at_1_bar_kJ_per_mol": {"298 K": 270, "500 K": 299, "700 K": 328}, "D3(BJ)_dispersion's_part_of_PBE0's_value_kJ_per_mol": -3.0}, "saddle_in_PBE0-D3(BJ)": {"imaginary_wavenumber_cm⁻¹": 1199, "breaking": [{"bond": "O–H", "length_Å": 1.164, "order": 0.43}, {"bond": "Sb–Si", "length_Å": 3.279, "order": 0.31}], "forming": [{"bond": "Si–H", "length_Å": 1.914, "order": 0.39}, {"bond": "Sb–O", "length_Å": 2.228, "order": 0.41}], "moving_hydrogen's_intrinsic_charge_e": 0.2, "centre's_intrinsic_charge_e": 0.23, "atoms_Å": "Sb 0.000 0.000 0.000; C 2.825 0.892 -2.111; Si 2.734 -0.914 -1.562; C 2.779 -1.989 -3.121; C 4.349 -1.241 -0.626; H 1.936 1.213 -2.657; H 3.692 1.043 -2.763; H 2.934 1.551 -1.247; H 2.853 -3.047 -2.857; H 3.648 -1.736 -3.738; H 1.887 -1.867 -3.738; H 4.435 -2.290 -0.334; H 4.406 -0.636 0.282; H 5.215 -0.993 -1.247; C -2.730 -2.349 1.291; Si -1.830 -0.752 1.701; C -3.059 0.665 1.833; C -1.002 -0.968 3.378; H -3.435 -2.594 2.091; H -3.292 -2.282 0.359; H -2.019 -3.171 1.197; H -2.560 1.592 2.123; H -3.577 0.844 0.889; H -3.814 0.440 2.592; H -1.758 -1.118 4.154; H -0.343 -1.839 3.392; H -0.412 -0.091 3.650; C -0.603 0.153 -3.616; Si -1.329 -0.696 -2.111; C -1.249 -2.554 -2.308; C -3.108 -0.112 -1.943; H 0.426 -0.154 -3.802; H -1.197 -0.104 -4.499; H -0.619 1.239 -3.507; H -1.826 -2.862 -3.186; H -0.217 -2.880 -2.441; H -1.650 -3.065 -1.433; H -3.648 -0.331 -2.868; H -3.157 0.967 -1.779; H -3.632 -0.604 -1.123; O 0.699 -2.074 0.415; H 1.512 -1.756 -0.354; H 1.113 -2.137 1.286"}}, "rates": {"method": "Transition-state theory for this one path, with no tunnelling or recrossing, for a free precursor molecule in 100 Pa of the co-reactant. It's capped where the step or its reverse would outrun the collisions of hard spheres 5 Å across. Where the two bind by over about 90 kJ/mol, most of the precursor can be held as their complex, and reacts more slowly than this. It's the forward rate alone, in the high-pressure limit, so a small molecule at a reactor's pressure can be far slower, and a surface far faster. The rates aren't checked against measurements, and an error of 10 kJ/mol changes one 8-fold at 300 °C. The methods share their entropies, whose error can be tenfold too, and isn't in the spread.", "200 °C": {"log10_of_the_rate_per_s": {"ωB97M-V": -22.6, "PBE0-D3(BJ)": -21.2, "r²SCAN-D4": -19.5, "ωB97M(2)": -23.1, "CCSD(T)": -23.1}, "spread_across_methods_in_powers_of_ten": 3.7, "in_ωB97M-V": {"set_by": "the saddle", "ΔH_kJ_per_mol": 232, "log10_of_the_prefactor_of_exp(−ΔH/RT)_per_s": 3.0}}, "300 °C": {"log10_of_the_rate_per_s": {"ωB97M-V": -18.1, "PBE0-D3(BJ)": -16.9, "r²SCAN-D4": -15.5, "ωB97M(2)": -18.6, "CCSD(T)": -18.5}, "spread_across_methods_in_powers_of_ten": 3.0, "in_ωB97M-V": {"set_by": "the saddle", "ΔH_kJ_per_mol": 233, "log10_of_the_prefactor_of_exp(−ΔH/RT)_per_s": 3.1}}, "400 °C": {"log10_of_the_rate_per_s": {"ωB97M-V": -15.0, "PBE0-D3(BJ)": -14.0, "r²SCAN-D4": -12.8, "ωB97M(2)": -15.3, "CCSD(T)": -15.3}, "spread_across_methods_in_powers_of_ten": 2.6, "in_ωB97M-V": {"set_by": "the saddle", "ΔH_kJ_per_mol": 234, "log10_of_the_prefactor_of_exp(−ΔH/RT)_per_s": 3.2}}}, "species": [{"species": "Sb(SiMe3)3", "name": "tris(trimethylsilyl)antimony", "formula": "C9H27SbSi3", "spin": "singlet", "starts_relaxed": {"by the learned potential": 32, "by DFT, until clearly higher": 1}, "in_PBE0-D3(BJ)": {"bonds_to_the_centre": [{"ligand": "SiMe3", "count": 3, "distances_Å": {"Sb–Si": 2.568}, "bond_order": 0.94, "relaxed_force_constant_N_per_m": 134, "ligand's_intrinsic_charge_e": 0.07}], "angles_degrees": {"Si–Sb–Si": [98]}, "centre's_charge_e": {"intrinsic": -0.2, "Bader": -0.45}, "dipole_moment_D": 1.35, "highest_filled_level_eV": -5.94, "orbital_gap_eV": 5.6, "zero_point_energy_kJ_per_mol": 880.4, "entropy_at_298_K_J_per_mol_K": 689, "strongest_harmonic_infrared_bands_[cm⁻¹,km/mol]": [[842, 502], [858, 421], [1267, 144], [3041, 101], [3122, 103]], "atoms_Å": "Sb 0.000 0.000 0.000; C 3.138 -0.169 -1.745; Si 2.014 -1.361 -0.830; C 1.602 -2.790 -1.978; C 2.920 -2.027 0.675; H 2.635 0.260 -2.614; H 4.039 -0.682 -2.094; H 3.443 0.655 -1.097; H 0.929 -3.507 -1.508; H 2.523 -3.316 -2.250; H 1.135 -2.439 -2.900; H 2.318 -2.760 1.214; H 3.170 -1.222 1.368; H 3.850 -2.515 0.371; C -0.894 -3.578 0.811; Si -1.105 -1.819 1.436; C -2.939 -1.430 1.557; C -0.340 -1.701 3.147; H -1.420 -4.268 1.478; H -1.300 -3.702 -0.194; H 0.157 -3.870 0.791; H -3.100 -0.410 1.913; H -3.436 -1.531 0.590; H -3.426 -2.114 2.257; H -0.796 -2.431 3.822; H 0.734 -1.896 3.113; H -0.485 -0.706 3.570; C -0.499 0.380 -3.562; Si -1.482 -0.234 -2.084; C -2.105 -1.969 -2.442; C -2.964 0.888 -1.824; H 0.351 -0.270 -3.778; H -1.133 0.410 -4.452; H -0.115 1.387 -3.386; H -2.702 -1.960 -3.359; H -1.285 -2.675 -2.579; H -2.740 -2.339 -1.636; H -3.621 0.865 -2.698; H -2.648 1.920 -1.661; H -3.547 0.577 -0.954"}}, {"species": "H2O", "name": "water", "formula": "H2O", "smiles": "O", "spin": "singlet"}, {"species": "Sb(SiMe3)2(OH)", "name": "hydroxobis(trimethylsilyl)antimony", "formula": "C6H19OSbSi2", "spin": "singlet", "starts_relaxed": {"by the learned potential": 32, "by DFT, until clearly higher": 2}, "in_PBE0-D3(BJ)": {"bonds_to_the_centre": [{"ligand": "SiMe3", "count": 2, "distances_Å": {"Sb–Si": 2.584}, "bond_order": 0.91, "relaxed_force_constant_N_per_m": 130, "ligand's_intrinsic_charge_e": 0.07}, {"ligand": "OH", "count": 1, "distances_Å": {"Sb–O": 2.012}, "bond_order": 0.74, "relaxed_force_constant_N_per_m": 264, "ligand's_intrinsic_charge_e": -0.49}], "angles_degrees": {"O–Sb–Si": [93], "Si–Sb–Si": [97]}, "centre's_charge_e": {"intrinsic": 0.35, "Bader": 0.31}, "dipole_moment_D": 1.18, "highest_filled_level_eV": -6.07, "orbital_gap_eV": 4.93, "zero_point_energy_kJ_per_mol": 620.7, "entropy_at_298_K_J_per_mol_K": 596, "strongest_harmonic_infrared_bands_[cm⁻¹,km/mol]": [[845, 326], [856, 115], [863, 113], [873, 131], [1267, 116]], "atoms_Å": "Sb 0.000 0.000 0.000; C -0.873 2.625 2.508; Si 0.563 2.073 1.436; C 1.985 1.559 2.546; C 1.104 3.463 0.294; H -0.541 3.392 3.214; H -1.686 3.043 1.914; H -1.266 1.782 3.081; H 1.695 0.709 3.166; H 2.273 2.381 3.208; H 2.860 1.270 1.961; H 1.402 4.337 0.880; H 1.958 3.163 -0.315; H 0.300 3.770 -0.378; C -3.521 0.533 0.811; Si -2.397 0.711 -0.675; C -2.396 2.473 -1.328; C -2.972 -0.446 -2.036; H -3.318 1.296 1.563; H -3.372 -0.441 1.279; H -4.567 0.619 0.505; H -2.140 3.190 -0.547; H -3.388 2.731 -1.710; H -1.684 2.597 -2.147; H -2.325 -0.380 -2.913; H -2.966 -1.483 -1.694; H -3.991 -0.198 -2.346; O -0.638 -1.065 1.583; H -0.170 -1.901 1.599"}}, {"species": "SiHMe3", "name": "trimethylsilane", "formula": "C3H10Si", "smiles": "C[SiH](C)C", "spin": "singlet"}], "run_times": ["search over shapes, conformers and spins, with the learned potential OrbMol-v2, 4 runs (3 to 40 atoms): 13 to 321 s each on 4 vCPUs (AMD EPYC).", "PBE0-D3(BJ) relaxations and vibrations, in the DFT code, 2 runs (29 to 40 atoms): 284 to 337 s each on 16 vCPUs (AMD EPYC).", "single points in four functionals, with PBE0's charges and bond orders, in the DFT code, 3 runs (29 to 43 atoms): 147 to 367 s each on 16 vCPUs (AMD EPYC).", "PBE0-D3(BJ) relaxations and vibrations, in the DFT code, 2 runs (3 to 14 atoms): 7 to 22 s each on 4 vCPUs (AMD EPYC).", "single points in four functionals, with PBE0's charges and bond orders, in the DFT code, 2 runs (3 to 14 atoms): 13 to 44 s each on 4 vCPUs (AMD EPYC).", "PBE0 single points without and with spin–orbit coupling, in the DFT code, 2 runs (40 to 43 atoms): 15 to 31 s each on 16 vCPUs (AMD EPYC).", "CCSD(T) in a triple-zeta basis, and MP2 in a quadruple-zeta one, in the DFT code, 3 runs (29 to 43 atoms): 45 to 126 s each on one H200.", "PBE0 single points without and with spin–orbit coupling, in the DFT code, 2 runs (3 to 14 atoms): 3 to 5 s each on 4 vCPUs (AMD EPYC).", "CCSD(T) in a triple-zeta basis, and MP2 in a quadruple-zeta one, in the DFT code (3 atoms): 3 s on 4 vCPUs (AMD EPYC).", "PBE0 single points without and with spin–orbit coupling, in the DFT code (29 atoms): 39 s on 8 vCPUs (AMD EPYC).", "CCSD(T) in a triple-zeta basis, and MP2 in a quadruple-zeta one, in the DFT code (14 atoms): 29 s on 16 vCPUs (Intel Xeon).", "search for the saddle point, with the learned potential OrbMol-v2 (43 atoms): 1,876 s on 4 vCPUs (AMD EPYC).", "PBE0-D3(BJ) saddle search and vibrations, in the DFT code (43 atoms): 1,911 s on 16 vCPUs (AMD EPYC)."]}